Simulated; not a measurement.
{"material": "amorphous C₆₄H₃₆ at 2.627 g/cm³", "nominal_atomic_percent": {"C": 64.0, "H": 36.0}, "how_its_cells_were_made": "Learned potentials (NEPs) cooled 6 melts of about 133 atoms (starting temperature 4000 K) at 8.8 to 140 K/ps, at the stated density. Of several coolings of each, the amorphous one of lowest energy was annealed by the learned potential PET-MAD. The amorphous ones were 6 from NEP89. VASP, in r²SCAN+rVV10 without spin, then relaxed each glass's atoms at 0 K. Springs hindered gas molecules from forming while it was hot. The density is an input. So fast a quench leaves far more dangling bonds than a real film has, and the composition may really crystallise or unmix.", "cells": 6, "density": {"method": "It's an input.", "g_per_cm3": 2.63}, "pressure": {"method": "The static pressure at that density, in r²SCAN+rVV10 by our DFT code.", "known_error": "It was within 1.5 GPa of VASP's in 19 films. It depends on the quench, and isn't a prediction of a deposited film's stress.", "caution": "Some of these results are doubtful; see the notes after them.", "gpa": 29.6, "notes_on_the_results": {"caution": ["At this density the quenched network is strongly compressed, so the values below aren't those of a film that is free of stress."]}}, "thermal_conductivity": {"method": "Calculated by the harmonic theory of Allen and Feldman, in r²SCAN+rVV10 without spin, by our plane-wave PAW DFT code. That relaxed each cell's atoms again at its volume, to 0.003 eV/Å, and found its force constants by perturbation theory, at 500 eV and the k-point (¼, ¼, ¼). They were interpolated to 4×4×4 wavevectors, with the long-ranged forces of the Born charges. Those forces are left out in cells 1, 2, 4 and 6, where the filled and empty levels at that k-point, which may be a defect's, lie within 0.5 eV, and the levels there are smeared by 0.05 eV. A mode's diffusivity sums its couplings to the others by the heat flux, and we gave that sum's delta function a Gaussian's standard deviation of 2.8 to 2.9 meV, which is four spacings of the lower half of the modes. The modes have Bose–Einstein statistics, and the structure is frozen at every temperature. Anharmonicity, the long free paths of sound waves, any electrons' heat and a film's interfaces are left out.", "known_error": "It failed its check, and can read far too low. For 17 films of silicon nitride, silicon and carbon at room temperature, it gave a median 0.7 of the measured value, and 0.4 to 1.0 for eight in ten. It told them apart no better than one constant does. Hydrogenated silicon came out at a third of the measured value, and a bulk diamond-like carbon at under a tenth. Three carbon films read 0.8 to 1.5 at room temperature, and 0.4 to 0.9 at 100 K.", "numerical_tests": "In tests on ten networks' cells, more k-points moved the value at 300 K by 1% or less, and the Born charges' forces by up to 3%. Twice the atoms raised silicon's by 11%. VASP's force constants, with our own sum, agreed within about 1% in one cell.", "cautions": ["Some of these results are doubtful; see the notes after them."], "at_300_k_w_per_m_k": 1.66, "its_standard_error_over_the_cells": 0.01, "by_cell_at_300_k_w_per_m_k": {"1": 1.68, "2": 1.64, "3": 1.64, "4": 1.66, "5": 1.69, "6": 1.63}, "thermal_diffusivity_at_300_k_mm2_per_s": 0.844, "by_temperature_w_per_m_k": {"100 K": 0.411, "150 K": 0.757, "200 K": 1.09, "250 K": 1.4, "300 K": 1.66, "400 K": 2.07, "500 K": 2.36, "600 K": 2.56}, "notes_on_the_results": {"cautions": ["In cells 2, 3, 4, 5 and 6, halving or doubling the Gaussian changes the value at 300 K by 13 to 16%.", "In every cell, halving or doubling the Gaussian changes the value at 100 K by 33 to 45%."]}}, "minimum_thermal_conductivity": {"method": "Cahill and Pohl's formula, for comparison, with the speeds of sound from Voigt's averages of VASP's r²SCAN+rVV10 elastic constants. For those a learned potential proposed how the ions follow a strain.", "known_error": "For 17 films, the value at 300 K was a median 0.75 of the measured one, and 0.55 to 1.5 for eight in ten. It told them apart no better than one constant does.", "longitudinal_and_transverse_speeds_km_per_s": [14.3, 8.35], "at_300_k_w_per_m_k": 2.0, "at_high_temperature_w_per_m_k": 5.8}, "thermodynamics": {"method": "Our harmonic sums over the same r²SCAN+rVV10 modes of our DFT code, at constant volume.", "known_error": "They weren't checked against measurements. They leave out anharmonicity, expansion, the glass transition and the configurational entropy.", "heat_capacity_j_per_g_k": {"100 K": 0.0823, "150 K": 0.209, "200 K": 0.37, "250 K": 0.553, "300 K": 0.748, "400 K": 1.13, "500 K": 1.46, "600 K": 1.72}, "vibrational_entropy_at_300_k_j_per_k_and_mole_of_atoms": 3.11, "zero_point_energy_mev_per_atom": 236.0}, "vibrations": {"method": "Our sums over the same harmonic r²SCAN+rVV10 modes and Allen–Feldman diffusivities of our DFT code, with the cells pooled. A participation ratio is 1 where all atoms share a mode's energy equally.", "known_error": "They weren't checked against measurements. In four cells of various glasses, VASP's wavenumbers agreed within about 5 cm⁻¹ (root mean square). So small a cell describes the lowest band poorly, and overstates a localised mode's participation ratio.", "columns": ["per cent of the modes", "their mean diffusivity in mm²/s", "per cent of the conductivity at 300 K", "their mean participation ratio at Γ", "per cent of the infrared intensity at Γ, by the Born charges of cells 3 and 5"], "by_wavenumber_per_cm": {"0 to 200": [0.9, 3.741, 16.2, 0.28, 0.0], "200 to 400": [6.3, 1.26, 32.5, 0.37, 1.4], "400 to 600": [10.0, 0.841, 26.2, 0.4, 5.3], "600 to 800": [11.3, 0.625, 14.9, 0.4, 8.5], "800 to 1000": [10.9, 0.427, 6.0, 0.39, 7.8], "1000 to 1200": [14.9, 0.268, 2.9, 0.37, 11.7], "1200 to 1400": [20.3, 0.163, 1.3, 0.32, 20.6], "1400 to 1600": [11.1, 0.067, 0.2, 0.15, 12.6], "1600 to 1800": [2.2, 0.009, 0.0, 0.03, 5.9], "1800 to 2000": [0.2, 0.0, 0.0, 0.02, 1.6], "2800 to 3000": [0.5, 0.0, 0.0, 0.01, 1.1], "3000 to 3200": [4.9, 0.004, 0.0, 0.01, 10.1], "3200 to 3400": [5.8, 0.003, 0.0, 0.01, 12.8], "3400 to 3600": [0.8, 0.0, 0.0, 0.01, 0.5], "3600 to 3800": [0.1, 0.0, 0.0, 0.01, 0.0]}}, "run_times": ["r²SCAN+rVV10 relaxation, perturbation theory and Allen–Feldman sums in our DFT code, 4 runs (133 to 134 atoms): 388 to 426 s each on 16 vCPUs (AMD EPYC).", "r²SCAN+rVV10 relaxation, perturbation theory with a field and Allen–Feldman sums in our DFT code, 2 runs (133 to 134 atoms): 483 to 491 s each on 16 vCPUs (AMD EPYC)."]}